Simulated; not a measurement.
{"material": "amorphous Sb₂₂Ge₂₀Se₄₃S₁₅", "family": "selector and phase-change alloys", "design": {"base": "Se", "second": "Ge", "second_percent": 20, "third": "S", "third_percent": 15, "fourth": "Sb", "fourth_percent": 22}, "nominal_atomic_percent": {"Ge": 20.0, "S": 15.0, "Sb": 22.0, "Se": 43.0}, "method": "One cell of this glass, which learned potentials quenched from the melt and DFT then relaxed. One cell's values scatter about the glass's. The melts were cooled under a load, which was chosen to bring six trial glasses near their measured densities. So fast a quench leaves more disorder than a real glass has, and the composition may really crystallise or unmix. VASP then calculated the cells in r²SCAN+rVV10 at one k-point, without spin. A cell counts as relaxed if no force is over 0.15 eV/Å. A learned potential proposes how the ions follow a strain or a field, and directions in which it slides are pinned. That can leave one cell's modulus a fifth too high. The moduli are Voigt's averages, an upper bound. Neighbours are counted within 0.4 Å of the sum of their covalent radii but not across four-membered rings, and their means are over the atoms. The mean bond length averages each kind of bond's median. The formation energy is from the elements' crystals and molecules, whose runs had their own cutoff and k-meshes, with no correction. The electrons' responses are plain r²SCAN's. The spectrum is of independent electrons on a finer mesh, with the empty bands raised by HSE06's shift. Tauc's line is fitted where α is 100,000 to 400,000 per cm. The index is at 1550 nm, from that spectrum alone. The index leaves out the defects' absorption, below the Tauc gap or under 0.25 eV in r²SCAN. A nearly gapless cell's index can be a fifth from the others'.", "check_against_measurements": {"summary": "Against measurements on chalcogenide films and glasses, this method's mean error, and its root-mean-square error in a change, were: density 3% low and 4% (32 cases, and 1 with no value); Young's modulus 14% low and 20% (32 cases); index 7% high and 11% (18 cases); dielectric constant κ 4% high and 24% (8 cases, and 2 with no value); Tauc gap 22% low and 29% (27 cases). Over amorphous materials of all sorts, they were 1% high and 2% for 50 bond lengths, and 1% high and 13% for 53 coordination numbers. Between like materials the Tauc gap did no better than predicting no change. There were too few cases to judge dielectric constant κ. No formation energy or thermal conductivity was compared.", "properties": {"density": {"bar": "met", "least_change_taken_as_resolved": "10%"}, "Young's modulus": {"bar": "missed, with an error in a change of 20%, against a bar of 13% and 44% for predicting no change", "least_change_taken_as_resolved": "22%"}, "refractive index": {"bar": "missed, with an error in a change of 11%, against a bar of 3.5% and 22% for predicting no change", "least_change_taken_as_resolved": "13%"}, "mean bond length": {"bar": "missed, with an error in a change of 2.7% among films, against a bar of 2% and 22% for predicting no change", "least_change_taken_as_resolved": "4%"}, "mean coordination number": {"bar": "missed, with an error in a change of 13% (15% among films), against a bar of 10% and 69% for predicting no change", "least_change_taken_as_resolved": "17%"}}, "failed": {"Tauc gap, between like materials": "an error in a change of 29%, against a bar of 9% and 24% for predicting no change"}}, "atoms_in_the_cell": {"Ge": 20, "S": 15, "Sb": 22, "Se": 43}, "density_g_per_cm3": 4.555, "youngs_modulus_gpa": 19.097, "mean_coordination": 2.64, "mean_bond_length_angstrom": 2.482, "formation_energy_ev_per_atom": -0.194, "static_dielectric_constant": 17.056, "refractive_index": 2.902, "tauc_gap_ev": 1.52, "bulk_modulus_gpa": 16.667, "shear_modulus_gpa": 7.294, "electronic_dielectric_constant": 8.123, "hse06_gap_between_levels_at_gamma_ev": 1.753, "failures": [], "structure_from_the_learned_potential": {"cubic_cell_side_angstrom": 14.259, "positions_angstrom": {"Ge": [[1.515, 2.894, 4.432], [2.808, 5.713, 11.437], [3.212, 0.599, 11.516], [8.017, 14.128, 8.66], [5.025, 9.013, 6.797], [5.402, 11.4, 1.179], [9.609, 0.293, 12.352], [8.444, 12.326, 14.072], [11.325, 1.552, 13.614], [6.734, 2.401, 4.067], [0.028, 0.453, 12.549], [12.374, 11.555, 2.246], [8.602, 3.867, 0.612], [5.495, 5.136, 8.94], [14.063, 7.351, 7.919], [13.859, 0.656, 6.407], [0.648, 7.575, 13.013], [1.531, 4.605, 7.632], [4.507, 7.716, 14.029], [6.968, 4.061, 5.877]], "S": [[5.482, 7.461, 5.263], [2.421, 7.875, 11.46], [10.247, 2.396, 1.149], [3.201, 4.576, 9.546], [13.312, 10.387, 4.347], [4.888, 1.149, 4.16], [1.231, 1.765, 2.533], [4.992, 4.284, 6.859], [13.936, 4.987, 1.63], [8.493, 3.219, 7.365], [5.082, 1.686, 10.986], [10.336, 4.875, 4.87], [3.449, 10.455, 0.711], [4.957, 13.569, 1.059], [0.24, 9.207, 9.095]], "Sb": [[5.84, 13.413, 5.344], [13.056, 2.079, 2.589], [2.678, 12.944, 0.282], [1.296, 10.245, 3.031], [8.838, 9.698, 2.243], [0.483, 6.014, 3.832], [9.818, 6.235, 0.746], [11.625, 14.096, 9.001], [11.881, 8.434, 3.825], [10.59, 5.562, 7.307], [4.423, 8.583, 3.316], [5.43, 2.721, 13.223], [8.245, 6.587, 11.127], [3.082, 12.623, 6.093], [8.069, 6.238, 4.815], [5.72, 9.127, 10.714], [10.129, 2.206, 5.797], [11.118, 6.553, 10.973], [12.308, 10.169, 9.689], [1.93, 4.692, 0.73], [1.269, 12.463, 9.495], [5.376, 11.576, 9.139]], "Se": [[12.826, 2.377, 11.969], [8.235, 9.015, 10.212], [11.503, 5.365, 13.232], [7.875, 3.437, 12.611], [0.818, 4.968, 12.523], [0.111, 10.918, 0.85], [12.732, 2.007, 8.066], [3.402, 12.525, 11.95], [8.121, 7.465, 13.565], [9.033, 12.3, 2.087], [9.748, 9.626, 4.684], [8.465, 7.028, 7.275], [12.575, 0.17, 4.454], [2.273, 1.537, 13.491], [11.37, 9.38, 1.308], [2.233, 7.297, 0.877], [5.812, 7.11, 1.793], [7.605, 0.22, 13.596], [6.836, 10.628, 13.706], [1.903, 1.355, 6.211], [8.666, 1.034, 4.022], [13.928, 5.329, 9.107], [11.962, 7.833, 6.874], [13.711, 3.966, 5.124], [11.73, 8.905, 11.871], [9.355, 1.344, 10.137], [13.709, 12.739, 7.442], [12.829, 0.172, 0.643], [10.241, 12.232, 12.509], [2.848, 4.794, 3.86], [4.791, 5.37, 12.736], [13.639, 11.897, 11.2], [9.84, 13.722, 7.066], [1.678, 6.903, 6.559], [2.958, 9.995, 6.206], [6.612, 3.631, 1.991], [1.482, 0.817, 9.881], [4.618, 7.711, 8.761], [6.05, 10.713, 3.366], [6.057, 0.635, 7.583], [6.714, 10.607, 7.064], [1.928, 12.675, 3.689], [7.598, 12.368, 10.157]]}}, "structure_relaxed_by_dft": {"cubic_cell_side_angstrom": 14.292, "positions_angstrom": {"Ge": [[2.157, 2.945, 4.872], [3.103, 5.483, 11.305], [3.208, 0.606, 11.642], [7.391, 0.638, 8.921], [5.11, 9.111, 6.646], [5.407, 11.326, 1.155], [9.863, 0.342, 12.655], [8.433, 12.342, 14.075], [11.524, 1.494, 14.032], [6.752, 2.397, 3.924], [0.043, 0.364, 12.925], [12.343, 11.532, 2.235], [8.755, 3.834, 0.576], [5.673, 5.171, 8.674], [14.011, 7.348, 8.063], [13.748, 0.364, 6.559], [0.561, 6.957, 12.382], [1.516, 4.562, 7.65], [4.203, 8.072, 13.846], [7.032, 4.113, 5.65]], "S": [[5.649, 7.579, 5.11], [2.449, 7.562, 11.067], [10.462, 2.584, 1.392], [3.442, 4.484, 9.325], [13.256, 10.393, 4.396], [4.802, 1.315, 3.975], [1.567, 1.871, 2.81], [5.046, 4.423, 6.594], [14.086, 4.932, 1.655], [8.408, 3.256, 7.22], [5.026, 1.777, 11.048], [10.484, 5.111, 4.789], [3.485, 10.315, 0.681], [4.971, 13.493, 1.124], [0.215, 9.16, 9.314]], "Sb": [[5.614, 13.574, 5.269], [13.492, 2.296, 2.937], [2.699, 12.985, 0.253], [1.143, 10.151, 3.044], [8.731, 9.657, 2.242], [0.24, 6.057, 3.974], [9.928, 6.209, 0.735], [11.156, 13.932, 9.127], [11.758, 8.437, 3.944], [10.528, 5.517, 7.209], [4.292, 8.521, 3.246], [5.515, 2.915, 13.217], [8.444, 6.659, 11.122], [2.901, 12.627, 5.928], [8.217, 6.288, 4.598], [5.832, 9.167, 10.578], [10.06, 1.834, 5.879], [11.348, 6.711, 11.075], [12.34, 10.262, 9.774], [2.186, 4.941, 1.054], [1.184, 12.588, 9.507], [5.402, 11.731, 9.13]], "Se": [[13.071, 2.429, 12.515], [8.361, 9.063, 10.146], [11.694, 5.446, 13.276], [8.051, 3.372, 12.61], [1.319, 4.458, 12.436], [0.026, 10.808, 0.835], [12.548, 1.654, 8.205], [3.497, 12.566, 12.003], [8.356, 7.553, 13.569], [9.009, 12.238, 2.06], [9.607, 9.691, 4.707], [8.411, 7.023, 7.114], [12.552, 0.196, 4.536], [2.447, 1.375, 13.775], [11.325, 9.264, 1.4], [1.849, 7.449, 0.369], [5.531, 7.159, 1.497], [7.723, 0.264, 13.689], [6.837, 10.641, 13.665], [1.686, 1.063, 6.521], [8.558, 0.897, 3.934], [14.013, 5.302, 9.236], [11.896, 7.891, 7.098], [13.951, 3.808, 5.252], [11.695, 9.083, 12.003], [9.918, 1.437, 10.553], [13.77, 12.438, 7.445], [13.024, 0.073, 0.918], [10.333, 12.279, 12.631], [2.76, 5.745, 3.61], [5.134, 5.455, 12.537], [13.64, 12.026, 11.274], [9.296, 13.94, 7.212], [1.507, 6.892, 6.574], [2.992, 9.938, 6.046], [6.771, 3.831, 1.951], [1.393, 0.888, 10.117], [4.723, 7.786, 8.604], [6.05, 10.626, 3.31], [5.243, 0.347, 7.595], [6.687, 10.812, 6.999], [1.713, 12.625, 3.557], [7.502, 12.708, 10.136]]}}, "run_times": ["melt and quench on a learned NEP in LAMMPS, and an anneal on PET-MAD-S 1.6, 6 runs (100 atoms): 791 to 1,068 s each on 4 vCPUs (AMD EPYC, Intel Xeon).", "r²SCAN+rVV10 relaxation in VASP, 6 runs (100 atoms): 1,193 to 2,585 s each on 16 vCPUs (AMD EPYC, Intel Xeon).", "r²SCAN response to a field in VASP, 4 runs (100 atoms): 2,401 to 3,503 s each on 16 vCPUs (AMD EPYC, Intel Xeon).", "r²SCAN+rVV10 force constants in VASP, 4 runs (100 atoms): 684 to 1,154 s each on 16 vCPUs (AMD EPYC, Intel Xeon).", "r²SCAN+rVV10 elastic constants in VASP, 6 runs (100 atoms): 849 to 2,577 s each on 16 vCPUs (AMD EPYC).", "HSE06 levels in VASP, 4 runs (100 atoms): 233 to 244 s each on 16 vCPUs (AMD EPYC, Intel Xeon).", "r²SCAN optical spectrum in VASP, 4 runs (100 atoms): 527 to 1,073 s each on 16 vCPUs (AMD EPYC, Intel Xeon)."]}